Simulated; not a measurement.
{"step": "Al(C2H5)2Br* → Al(C2H5)Br* + C2H5*", "face": "D0₂₃-ZrAl₃(110)", "about": "Part of a network of reactions for the thermal atomic layer deposition of ZrAl3 on itself. The slab was cut from the crystal at rev-vdW-DF2's lattice (a = 4.007, c = 17.296 Å), and is 8.6 Å thick, with its lowest 57% of atoms held and Al outermost. In rev-vdW-DF2 it had the lowest surface energy of 26 endings of 5 low-index faces that aren't polar, each in its smallest cell, at chemical potentials midway between those of the film's equilibria with its two neighbouring solids. In rev-vdW-DF2's tests of this slab with Cl, CO and an adatom, a finer k-mesh than the energies' moved an energy of adsorption by up to 0.03 eV (1.9%), a wider cell (where the site was the same) by 0.01 eV (0.7%), and more held layers by 0.05 eV (3.6%), where the percentages are of those energies' mean size. The film is taken to be this form of the crystal, though it may grow in another, or be amorphous.", "method": "Plane-wave PAW DFT in our DFT code. rev-vdW-DF2 made the structures and vibrations, from starts that learned potentials proposed, and r²SCAN+rVV10, optB88-vdW and RPBE are single points on those structures. optB88-vdW is close kin to rev-vdW-DF2, so their agreement shows little, and RPBE has no dispersion, so it binds large fragments too weakly. A star marks what is adsorbed. Each fragment is alone in its cell on a clean face, where a film that grows is crowded and rough. Energies are electronic, with no zero-point energy unless they say so. The slab is Al66Zr18, with its lowest 48 atoms held, in a cell of 1.47 nm² by 27.5 Å, with a dipole correction. Its k-mesh is 2×2 shifted for structures and 3×3 shifted for energies, which are extrapolated from a Gaussian smearing of 0.2 eV. Each energy had a search for lower electronic states. rev-vdW-DF2's also tested for a magnet, and the other methods have spin only where it found one. Wavenumbers are with the slab held still, so by the reduced mass the stretch of a bond to one of its atoms is too low, by up to about half where that atom is much the lighter. Reactants and products are each at their lowest found, and apart, from runs that aren't among those timed here. Free molecules and solids were relaxed in rev-vdW-DF2 too, in cells and meshes of their own, and each method has one cutoff for them and the slab. Atoms count as bonded within 1.22 times the sum of their covalent radii plus 0.1 Å, and hollows of different stacking aren't told apart.", "search": "The learned potential PET-MAD began 18 scans and 40 guesses with the bonds half made, and refined the lowest, which it also tried at 24 other places. Another learned potential climbed from 32 copies of the lowest tops. DFT tried 4 of the lowest paths, and a lower one may exist. Moves between sites and conformers are taken to be faster than the step. One calculator jumped between all these structures, which is the likely cause of any warning on its trajectory's energy.", "known_errors": ["Against 15 barriers of small molecules on Ru, Rh, Ir and NiAl, derived from measurements (three are those of functionals that match molecular beams, one of them RPBE), the mean absolute error was 0.41 eV (46% of the mean size) in rev-vdW-DF2, 0.50 (55%) in r²SCAN+rVV10, 0.35 (39%) in optB88-vdW and 0.16 (18%) in RPBE. On average rev-vdW-DF2 put the 7 from the gas 0.56 eV (77%) too low, the 5 splittings on the surface 0.29 eV (31%) too low and the 3 recombinations 0.28 eV (22%) too high. In rev-vdW-DF2, 29 differences between them of over 0.2 eV (0.87 on average) were 58% off, and 86% had the right sign. So rev-vdW-DF2 missed our pass mark (0.2 eV and 25%, with differences under 50% off and 85% right in sign). RPBE met it. Trends between faces are barely tested. No measured case had a halogen, a precursor or a large ligand, or was on Mo or a silicide.", "In all 26 whole reactions that were checked against tabulated enthalpies (of metal halides, carbonyls and RuO₄), all four methods put the way from the gaseous precursor to the film too far uphill, by a mean 1.6 to 1.9 eV a molecule (47% to 57% of the mean size). Their spread doesn't show this error, and how it's shared among the steps is unknown.", "A random 162 steps were searched again on PET-MAD alone, about three times as hard and from another seed. In rev-vdW-DF2 its top was over 0.1 eV lower (about 14% of a typical barrier) in 24, and that much higher in 11. Only 10 of the lower ones were converged saddles that lead to the products, and those were at most 0.5 eV lower.", "As a test of the program alone, VASP made r²SCAN+rVV10 single points on the same structures for 1099 steps of smaller fragments without spin. Its barriers differed from our DFT code's by a mean 0.004 eV (0.6% of their mean size), and by at most 0.03."], "outcome": "On the lowest proposed path DFT found no saddle, and its start relaxed straight to the products. The top is no stationary point: DFT relaxed it with its reacting coordinates held where PET-MAD's path was highest, and with springs on any other bond within the adsorbate that was about to part.", "top_above_the_reactants_eV": {"rev-vdW-DF2": 0.02, "r²SCAN+rVV10": 0.04, "optB88-vdW": 0.02, "RPBE": -0.04, "range": "0.08 eV, of values near zero (0.02 eV without RPBE)"}, "top_above_the_free_molecule_eV": {"rev-vdW-DF2": -1.67, "r²SCAN+rVV10": -1.78, "optB88-vdW": -1.65, "RPBE": -0.57, "range": "1.21 eV, 85% of their mean size (0.13 eV without RPBE)", "signs": "agree"}, "reaction_energy_eV": {"rev-vdW-DF2": -0.07, "r²SCAN+rVV10": -0.02, "optB88-vdW": -0.08, "RPBE": -0.32, "range": "0.30 eV, 245% of their mean size (0.06 eV without RPBE)", "signs": "too near zero to tell"}, "rates": {"about": "By transition-state theory, at kT/h over the highest in free energy of the top and the two sides, with no tunnelling, diffusion or count of equivalent paths. Where two fragments meet, a constant is per site, and is to be multiplied by both coverages. The adsorbate's atoms vibrate harmonically on a rigid slab, with imaginary modes and those under 50 cm⁻¹ raised to that, which understates the entropy of what is loosely bound.", "°C": [200, 300, 400], "forward": {"rev-vdW-DF2_zero_point_change_to_the_top_eV": 0.0, "rev-vdW-DF2_prefactor_over_the_top_at_300_°C_per_s": "1.4e+12", "log10_rate_constant_per_s": {"rev-vdW-DF2": [11.9, 11.9, 12.0], "r²SCAN+rVV10": [11.7, 11.8, 11.9], "optB88-vdW": [11.9, 11.9, 12.0], "RPBE": [12.5, 12.5, 12.4], "range": [0.8, 0.7, 0.5], "range_without_RPBE": [0.2, 0.1, 0.1]}}, "backward": {"rev-vdW-DF2_zero_point_change_to_the_top_eV": 0.01, "rev-vdW-DF2_prefactor_over_the_top_at_300_°C_per_s": "2.0e+11", "log10_rate_constant_per_s": {"rev-vdW-DF2": [10.2, 10.4, 10.5], "r²SCAN+rVV10": [10.7, 10.8, 10.8], "optB88-vdW": [10.1, 10.3, 10.5], "RPBE": [8.3, 8.8, 9.2], "range": [2.4, 2.0, 1.6], "range_without_RPBE": [0.6, 0.5, 0.3]}}, "from_the_gas": {"about": "Of an ideal gas that is trapped at every collision, and then either leaves or takes this step, on 15 sites a nm².", "collisions_per_site_and_s_at_10_Pa": [6300.0, 5700.0, 5300.0], "log10_chance_per_collision": {"rev-vdW-DF2": [0.0, 0.0, 0.0], "r²SCAN+rVV10": [0.0, 0.0, 0.0], "optB88-vdW": [0.0, 0.0, 0.0], "RPBE": [-0.4, -1.1, -1.7], "range": [0.4, 1.1, 1.7], "range_without_RPBE": [0.0, 0.0, 0.0]}}}, "in_rev-vdW-DF2": {"apart": {"Al(C2H5)2Br*": "Al to 3 Al and 1 Zr; Br to 1 Al; C to 1 Al", "Al(C2H5)Br*": "Al to 4 Al and 1 Zr; Br to 1 Al", "C2H5*": "C to 1 Al"}, "along_the_path": {"top": {"eV_against_the_top_on_the_structures_mesh": 0.0, "parting_Al1–C3_Å": 2.72, "bonded": "Al to 4 Al and 1 Zr; Br to 1 Al; C to 1 Al"}, "after": {"eV_against_the_top_on_the_structures_mesh": -0.03, "parting_Al1–C3_Å": 3.06, "bonded": "Al to 4 Al and 1 Zr; Br to 1 Al; C to 1 Al"}}, "at_the_top": {"bonds_to_the_slab_Å": {"Al1–Zr(s)": [2.81], "Al1–Al(s)": [2.87, 2.98, 2.98, 2.98], "Br2–Al(s)": [2.53], "C3–Al(s)": [2.08]}, "own_bonds_Å": {"Al1–Br2": 2.62, "C3–C6": 1.53, "Al1–C10": 1.99, "C10–C13": 1.53}, "bader_charge_e": -1.18, "bader_charges_e": {"Al1": 1.09, "Br2": -0.8, "C3": -0.67, "C6": 0.02, "C10": -0.66, "C13": 0.04}, "work_function_eV": {"clean": 4.21, "with_it": 4.27}, "d_band_centre_of_the_bonded_atoms_when_clean_eV": 1.24, "largest_move_of_a_slab_atom_Å": 0.33, "wavenumbers_cm-1": "9i 34 45 65 77 85 113 120 145 154 179 193 219 231 249 304 396 534 552 605 886 899 933 942 981 987 1164 1166 1210 1222 1346 1364 1373 1388 1433 1439 1445 1452 2865 2885 2901 2910 2924 2926 2957 2970 2979 2991", "structure_Å": "Al1 0.00 0.00 1.30; Br2 -0.02 -2.32 2.50; C3 -2.58 0.31 2.09; H4 -1.66 0.26 2.71; H5 -2.96 1.33 2.30; C6 -3.54 -0.75 2.65; H7 -4.55 -0.63 2.24; H8 -3.63 -0.68 3.75; H9 -3.19 -1.77 2.42; C10 0.76 1.20 2.70; H11 0.00 1.96 2.97; H12 1.56 1.76 2.17; C13 1.34 0.55 3.96; H14 1.80 1.30 4.63; H15 2.11 -0.19 3.71; H16 0.56 0.03 4.54; Zr(s) 0.08 -0.20 -1.50; Al(s) 2.58 -0.66 -0.03; Al(s) 0.57 -2.65 0.07; Al(s) -2.55 0.32 0.02; Al(s) -0.50 2.42 -0.36"}}, "notes": ["No barrier was sought between the gas and its adsorbed state.", "In RPBE the top lies below the reactants or the products, so the barrier is only the rise to the higher of those."], "run_times": ["a search for a fragment's poses with the learned potential PET-MAD (100 atoms): 970 s on 16 vCPUs (Intel Xeon).", "a search for a step's saddles with the learned potential PET-MAD (100 atoms): 1,066 s on 16 vCPUs (Intel Xeon).", "rev-vdW-DF2 search for a saddle and its ends in our DFT code, with the learned potential PET-MAD choosing the steps, 2 runs (100 atoms): 576 to 587 s each on 16 vCPUs (AMD EPYC).", "rev-vdW-DF2 relaxation of a slab in our DFT code (84 atoms): 34 s on 16 vCPUs (Intel Xeon).", "rev-vdW-DF2 single point on a slab in our DFT code, with a search for lower electronic states, 3 runs (84 to 100 atoms): 20 to 523 s each on 16 vCPUs (AMD EPYC, Intel Xeon).", "r²SCAN+rVV10 single point on a slab in our DFT code, with a search for lower electronic states, 2 runs (84 to 100 atoms): 112 to 479 s each on 16 vCPUs (AMD EPYC, Intel Xeon).", "optB88-vdW single point on a slab in our DFT code, with a search for lower electronic states, 2 runs (84 to 100 atoms): 62 to 71 s each on 16 vCPUs (AMD EPYC, Intel Xeon).", "RPBE single point on a slab in our DFT code, with a search for lower electronic states, 2 runs (84 to 100 atoms): 30 to 79 s each on 16 vCPUs (AMD EPYC, Intel Xeon).", "searches for saddles and their ends with a learned potential, and not DFT (100 atoms): 43 s on one shared H100.", "rev-vdW-DF2 force constants of an adsorbate by finite differences in our DFT code, 3 runs (100 atoms): 437 to 528 s each on 16 vCPUs (AMD EPYC)."]}